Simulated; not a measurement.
{"formula": "RbAgSe4", "space_group": "P2_12_12_1", "property": "refractive index and optical absorption", "method": {"name": "r²SCAN+rVV10 by independent particles, moved to HSE06's gap, without excitons, local fields, phonons or spin–orbit coupling", "program": "dft", "known_error": "In our tests on 54 crystals with direct gaps over 1.2 eV, it missed the refractive index measured below the gap by 3% on average, while Abbe numbers were about a quarter too high, and absorption near the edge was often only half the measured."}, "notes": ["Local fields, which are strong in a molecule or a molecular ion, would lower the index most along its bonds, and can halve the birefringence.", "The onsets share the error of HSE06's gap. In our tests on 80 compounds of Cu or Ag, HSE06 missed the measured gap by 0.35 eV on average, and was usually too narrow.", "Coordinates of k are in the reciprocal axes of the conventional cell.", "The remaining notes are on the crystal's structure and ground state.", "r²SCAN+rVV10 puts Cu's and Ag's filled d levels too high, so such a compound's gap is typically 0.6 to 1.1 eV too narrow, and can close."], "caution": "Some of these results are doubtful; see the notes after them.", "values": {"refractive_index_at_long_wavelengths": 2.64, "electronic_permittivity": 6.99, "refractive_index_at_589_nm": 3.37, "refractive_index_at_589_nm_by_polarisation": {"along a": 3.77, "along b": 3.39, "along c": 2.9}, "birefringence_at_long_wavelengths": 0.367, "birefringence_at_589_nm": 0.862, "abbe_number": null, "onset_of_direct_absorption_at_1_per_μm_eV": 1.98, "onset_above_band_gap_eV": 0.04, "onset_of_direct_absorption_at_10_per_μm_eV": 2.18, "direct_absorption_at_589_nm_per_μm": 3.9, "efficiency_of_an_ideal_solar_cell_0.5_μm_thick_by_direct_absorption_percent": 22.6}, "structure": {"cell": {"a": 5.765, "b": 8.852, "c": 13.274}, "sites": [["Rb", "4a", 0.1654, 0.055, 0.3388], ["Ag", "4a", 0.0353, 0.1349, 0.0661], ["Se", "4a", 0.0873, 0.5799, 0.9227], ["Se", "4a", 0.1301, 0.6825, 0.6153], ["Se", "4a", 0.135, 0.3626, 0.8168], ["Se", "4a", 0.1917, 0.8617, 0.1034]], "relaxed_in": "r²SCAN+rVV10", "starting_structure": "a measured one from the Crystallography Open Database"}, "ground_state": {"method": "r²SCAN+rVV10", "program": "dft", "energy_above_hull_meV_per_atom": 0, "magnetic_order": "none"}, "notes_on_the_results": {"notes": ["Every transition is moved up by 0.59 eV, which makes the least direct gap 1.95 eV, as in HSE06. That is also its band gap.", "The transition across r²SCAN+rVV10's least direct gap, at a point near k = (0.47, 0.04, 0.06), is weak: its Kane energy 2|p|²/m is 0.26 eV, as a mean over polarisations (0.02 along a, 0.01 along b and 0.75 along c). That is summed over the 2 transitions within about 0.03 eV of the lowest. The first transition at that point whose mean Kane energy is 1 eV or more lies 1.21 eV higher.", "Some polarisation reaches 1 per μm at 1.95 eV, and at 2.10 eV all of them do, a spread of 0.15 eV. By axis, it is first reached at 2.03 eV along a, 2.10 eV along b and 1.95 eV along c.", "Up to 9 eV, the mean ε₂, smoothed by 0.1 eV, has peaks of 7.6 at 2.9 eV, 8.8 at 3.4 eV, 5.6 at 5.6 eV and 6.3 at 7.3 eV.", "Light of 589 nm lies above the direct gap, so the index there is the real part of a complex one, which we haven't tested and which can change fast with the wavelength. The mean index rises by 0.2827 from 656 to 486 nm, for an Abbe number of 8.4, which doesn't count, since the crystal absorbs at or near those wavelengths.", "Sunlight (AM1.5G) offers 15.8 mA/cm² above the band gap of 1.95 eV, of which a film 500 nm thick on a mirror, with no reflection at its front, absorbs 14.9. With only the radiative loss of a perfect absorber with that gap, a film's efficiency would be 22.6%."]}, "run_times": {"this_property": ["HSE06 single point with band energies (24 atoms, 16 k-points, bands at 6 k-points): 55 s on 32 vCPUs (AMD EPYC).", "r²SCAN+rVV10 single point with independent-particle optics (24 atoms, 36 k-points, 18-point k-mesh for the optics, 304 bands, k·p interpolation between the k-points): 64 s on 16 vCPUs (AMD EPYC).", "r²SCAN+rVV10 single point with independent-particle optics (24 atoms, 36 k-points, 1 k-point for the optics, 37 empty bands): 54 s on 16 vCPUs (AMD EPYC).", "Together these used 61 vCPU-minutes."]}}